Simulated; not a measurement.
{"formula": "Pd2PtAl3", "space_group": "P4/mmm", "property": "electric field gradients and quadrupole couplings", "method": {"name": "r²SCAN", "program": "our DFT code", "known_error": "These runs use's own PAW data, which differ from the ground state's."}, "notes": ["The gradients are for atoms at rest. Vzz is the tensor's principal value of largest size. A coupling is the size of eQVzz/h, for the isotope's tabulated quadrupole moment Q (Stone, IAEA, INDC(NDS)-0833, 2021). A site's number counts its element's sites in the structure's order.", "Spin–orbit coupling is left out, which can move the gradients at and beside Pt. In our tests it moved some heavy elements' by next to nothing, and Bi's in Bi₂Se₃ by over half.", "We haven't compared a gradient at Pt with measurement, so the known error doesn't cover it."], "caution": "Some of these results are doubtful; see the notes after them.", "structure": {"cell": {"a": 3.061, "c": 9.145}, "sites": [["Pd", "2g", 0, 0, 0.333], ["Pt", "1a", 0, 0, 0], ["Al", "1d", 0.5, 0.5, 0.5], ["Al", "2h", 0.5, 0.5, 0.1671]], "relaxed_in": "r²SCAN", "starting_structure": "a calculated one from the Alexandria database"}, "values": {"sites": {"Pd": {"Vzz_1e21_V_per_m2": -0.03}, "Pt": {"Vzz_1e21_V_per_m2": -2.15, "asymmetry": 0.0, "Vzz_axis": "along c"}, "Al1": {"Vzz_1e21_V_per_m2": -0.11, "asymmetry": 0.0, "isotope": "27Al", "quadrupole_coupling_size_MHz": 0.398, "highest_NQR_line_MHz": 0.119}, "Al2": {"Vzz_1e21_V_per_m2": 0.02}}}, "ground_state": {"method": "r²SCAN", "program": "our DFT code", "energy_above_hull_meV_per_atom": 71, "magnetic_order": "none"}, "notes_on_the_results": {"notes": ["At Pt, a coarser mesh of k-points changes the gradient by 14%.", "By Löwdin's projections in our DFT code, Pt's d orbitals hold 9.10 electrons, and dxy + dx²−y² − (dxz + dyz)/2 − dz² is +0.01, with z along the axis of Vzz. These counts move charge from anions to cations, so they compare only between sites with like neighbours, and to about 0.03 electron. A positive imbalance makes Vzz more positive, but uneven p orbitals, which aren't counted, often outweigh it.", "The gradient at Pd and Pt is what is left of large parts that cancel. In our repeats of gradients over 0.3 × 10²¹ V/m² that passed our other checks, our DFT code's and VASP's sizes differed by over a quarter at 3 of 36 sites of Pd.", "At Pd, Al1 and Al2, a coarser mesh of k-points may change the gradient by up to a quarter, or by 0.04 × 10²¹ V/m² where it is small.", "At Pd the asymmetry comes out as 0.00, and 105Pd's coupling and highest NQR line as 0.557 and 0.167 MHz. Only Vzz is given as a value, and it shows only that the gradient is near zero, since in a metal so small a one may be mostly the k-mesh's noise.", "At Al2 the asymmetry comes out as 0.00, and 27Al's coupling and highest NQR line as 0.07 and 0.021 MHz. Only Vzz is given as a value, and it shows only that the gradient is near zero, since in a metal so small a one may be mostly the k-mesh's noise."]}, "run_times": {"this_property": ["Our DFT code, r²SCAN single point with electric field gradients (6 atoms, 4,704 k-points): 26 s on 4 vCPUs (Intel Xeon).", "Our DFT code, r²SCAN single point with electric field gradients on a coarser k-mesh as a check (6 atoms, 2,250 k-points): 28 s on 4 vCPUs (Intel Xeon).", "Our DFT code, r²SCAN single point (6 atoms, 1,014 k-points): 15 s on 4 vCPUs (Intel Xeon).", "Together these used 4.6 vCPU-minutes."]}}